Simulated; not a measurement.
{"formula": "Si", "space_group": "Cmcm", "property": "vacancy", "of": {"defect": "Si vacancy", "site": ["Si", "8f", 0, 0.0287, 0.0906], "charge": 0}, "method": {"name": "r²SCAN supercell, relaxed in a fixed cell", "program": "dft", "known_error": "In 25 pure metals the vacancy's energy was 0.3 eV from the measured one on average and up to 1.1 eV off, and five vacancies other than O's in compounds with a gap were 0.2 to 1.1 eV too low; no alloy or metallic compound was checked, and of magnetic compounds only two oxides, whose O vacancies were 0.3 and 0.9 eV too high."}, "notes": ["It is in a supercell of 60 atoms that repeats every 10.7 Å.", "Only the neutral defect was calculated, though in a crystal with a gap a charged one may cost less.", "An element's sites are numbered in the order in which the structure lists them."], "caution": "Some of these results are doubtful; see the notes after them.", "structure": {"cell": {"a": 3.83, "b": 10.719, "c": 12.685}, "sites": [["Si", "8f", 0, 0.0287, 0.0906], ["Si", "8f", 0, 0.2427, 0.0549], ["Si", "8f", 0, 0.4287, 0.1573]], "relaxed_in": "r²SCAN", "starting_structure": "a calculated one from the Materials Project"}, "values": {"formation_energy_with_its_atom_put_in_its_element_eV": 3.56, "formation_energy_with_its_atom_put_in_this_form_of_it_eV": 3.67, "element_as": "Si (space group Fd-3m)", "change_of_net_moment_muB": 0.0}, "measured": ["Measured on Si (Fd-3m): vacancy formation energy 3.6 eV (EPR).", "Measured on Si (Fd-3m): vacancy formation energy 3.6 eV (error 0.2 eV)."], "ground_state": {"method": "r²SCAN", "program": "dft", "energy_above_hull_meV_per_atom": 110, "magnetic_order": "none"}, "notes_on_the_results": {"notes": ["Of the sites that DFT relaxed, the cheapest is Si1. With no atom moved, it would take 4.13 eV in a run without spin, and perhaps far less with spin.", "Relaxing moves the nearest atoms: 4 Si by 0.08 to 0.28 Å inwards. The distances that shorten by 0.4 Å or more, to under 3.6 Å, are 1 Si–Si from 3.45 to 2.67 Å and 1 Si–Si from 3.83 to 3.20 Å.", "The crystal's gap in r²SCAN is 0.70 eV, and the vacancy leaves 2.0 empty states in it, about 0.5 eV above the valence band.", "A learned potential (PET-OMat) gave DFT its first guesses, and found no other low minimum by pushing the atoms around this vacancy. From the undistorted crystal, DFT reached the same energy. Also relaxed: Si2, 0.22 eV higher (its largest move is Si's 0.35 Å); Si3, 0.41 eV higher (its largest move is Si's 0.41 Å and its shortest new contact is Si–Si at 3.01 Å).", "The remaining notes are on the crystal's structure and ground state.", "Another structure of this formula, a measured one (COD 4104917) in space group Fd-3m, lies 110 meV per atom below the crystal.", "At its size, the gap in r²SCAN is typically 20 to 40% too narrow, by our tests, and can be under half the real one."]}, "run_times": {"this_property": ["The learned potential PET-OMat, relaxations of a supercell with a vacancy (59 atoms, 3 defect positions): 43 s on 16 vCPUs (Intel Xeon).", "r²SCAN relaxation in a fixed cell, 11 runs (12 k-points): from 20 s (59 atoms, 7 steps) to 60 s (59 atoms, spin-polarised, 8 steps) on 16 vCPUs (AMD EPYC), summing to 6.5 min.", "r²SCAN single point, 22 runs (59 atoms): from 14 s (12 k-points) to 87 s (12 k-points, spin-polarised) on 16 vCPUs (AMD EPYC), summing to 12 min.", "r²SCAN single point (12 atoms, 60 k-points): 8 s on 4 vCPUs (AMD EPYC).", "Together these used 5.3 vCPU-hours.", "Its runs, timed or not, include those on the perfect crystal, but not any shared ones behind its element's energy."]}}